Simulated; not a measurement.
{"formula": "LiMg3Ag", "space_group": "Cmcm", "property": "Bader charges", "method": {"name": "r²SCAN, with Bader's analysis of the density", "program": "our DFT code", "known_error": "In our tests on over 100 crystals, our DFT code's and VASP's mean charges of an element differed by 0.01 e in the median, and by about 0.3 e at most, in perchlorates, where our DFT code's match a calculation with all the electrons."}, "notes": ["Sites are numbered by element in the order of the structure's list, and are given only where an element's atoms differ by 0.05 e or more.", "A Bader charge is not an oxidation state: in a salt it's usually smaller, and in an alloy it also counts how the atoms share the space.", "Our own script averages the atoms' charges, and gives any maximum of the density on a bond between two like atoms of a non-metal or metalloid to those atoms.", "Electrons between the atoms, as in an electride, count as an atom's unless the density has a maximum there."], "values": {"mean_charges_e": {"Li": 0.83, "Mg": 0.92, "Ag": -3.6}, "charges_of_unlike_sites_e": {"Mg1": 0.97, "Mg2": 1.34, "Mg3": 0.46}, "mean_basin_volumes_Å3": {"Li": 3.9, "Mg": 13.2, "Ag": 52.2}}, "structure": {"cell": {"a": 4.736, "b": 17.032, "c": 4.736}, "sites": [["Li", "4c", 0, 0.1561, 0.25], ["Mg", "4c", 0, 0.5589, 0.25], ["Mg", "4c", 0, 0.7498, 0.25], ["Mg", "4c", 0, 0.9403, 0.25], ["Ag", "4c", 0, 0.3462, 0.25]], "relaxed_in": "r²SCAN", "starting_structure": "a calculated one from the Alexandria database"}, "ground_state": {"method": "r²SCAN", "program": "our DFT code", "energy_above_hull_meV_per_atom": 0, "magnetic_order": "none"}, "run_times": {"this_property": ["Our DFT code, r²SCAN single point with Bader charges (10 atoms, 512 k-points): 40 s on 4 vCPUs (Intel Xeon)."]}}